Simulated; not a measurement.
{"formula": "Ca3SeS2", "space_group": "P-3m1", "property": "doping limits", "method": {"name": "r²SCAN supercells of the charged native defects, at one k-point, corrected for their size, and set against HSE06's band edges", "program": "VASP 6.6.1, with our DFT code for the band edges and the permittivity, and pydefect 0.10.1 for the correction", "known_error": "Where two crystals' limits differed by 0.75 eV or more, the one with the lower value had reached the higher measured carrier density in 26 of 26 p-type pairs, mostly against three oxides, and 36 of 47 n-type ones, and in wide gaps the limits can be too hopeful by 0.7 eV or more."}, "notes": ["The limits are from vacancies of Ca, Se and S; interstitial Ca, Se and S; the antisites S on Ca, Se on Ca, Ca on S and Ca on Se. Net charges are in brackets, with any spin. With its electrons paired, each is taken at its usual charges, or, if it has none, at growing charges of both signs, up to one that is too great for it, and beyond 4 only as far as its ions' full charges lead. Unpaired electrons are tried where one of those states has a level for them. A listed state needn't be the defect's stable one anywhere in the gap, and at a high charge may include carriers that the host traps beside it. The supercell has 54 atoms, and its images lie 12.2 Å apart. There, at one mean-value k-point, away from Γ, VASP relaxed 76 defect structures with PBEsol, and then, with r²SCAN, each defect's best at each charge that it held. A relaxation stops, often at its first step in the second functional, once it is predicted to gain under 4 meV more in the first or 8 meV in the second, and that gain is counted. One that runs out of steps may have up to 50 meV left. The size correction (after Kumagai and Oba) uses a static permittivity of 10.9 to 11.0 by axis.", "A limit is the Fermi level at which the first of these native defects costs nothing, and says nothing of whether a dopant dissolves or is shallow.", "The remaining notes are on the crystal's structure and ground state.", "The gap in r²SCAN is typically 20 to 30% too narrow, by our tests."], "values": {"host_band_gap_eV": 3.11, "p_type_limit_above_valence_band_eV": -0.37, "n_type_limit_below_conduction_band_eV": -1.27, "growth_for_these_limits": "the best for each doping"}, "structure": {"cell": {"a": 4.083, "c": 10.008}, "sites": [["Ca", "1a", 0, 0, 0], ["Ca", "2d", "1/3", "2/3", 0.3255], ["Se", "1b", 0, 0, 0.5], ["S", "2d", "1/3", "2/3", 0.8372]], "relaxed_in": "r²SCAN", "starting_structure": "a calculated one from the Open Quantum Materials Database"}, "ground_state": {"method": "r²SCAN", "program": "our DFT code", "energy_above_hull_meV_per_atom": 7, "magnetic_order": "none"}, "notes_on_the_results": {"notes": ["Aligned by the mean electrostatic potential, HSE06's valence-band top lies 0.34 eV below r²SCAN's, and its conduction-band bottom 0.21 eV above r²SCAN's, whose gap is 2.57 eV with the supercell's settings. The chemical potentials are bounded by the crystal's competing phases, calculated in our DFT code with r²SCAN at 0 K. Any lower form of its own formula is ignored. These energies put the crystal 7 meV per atom above its competing phases of other formulas, which is within the functional's error, so it is taken as level with them, which narrows the chemical potentials' range or fixes them.", "p-type limit: −0.37 eV, counted from the valence-band top into the gap, and so inside the band. Only with the Fermi level there would Se on Ca (2+) and the Se vacancy (2+) cost nothing. In a gap this wide, the error in that edge leaves it open whether p-type doping is hindered. This is with chemical potentials, counted from the elements at 0 K, of −4.49 eV for Ca, −0.16 eV for Se and −0.43 eV for S, in equilibrium with solid CaS from the Materials Project and solid CaSe from the Materials Project.", "In that growth, with the Fermi level at the valence-band top, the formation energies, in the order in which the donors would pin it, are 0.74 eV for Se on Ca (2+), 0.74 eV for the Se vacancy (2+), 1.13 eV for the S vacancy (2+), 1.85 eV for S on Ca (2+), 5.23 eV for Ca on Se (4+), 5.92 eV for Ca on S (4+), 1.52 eV for Se on Ca (+, spin 1/2), 3.51 eV for interstitial Ca (2+), 5.69 eV for Ca on Se (3+, spin 1/2), 6.24 eV for Ca on S (3+, spin 1/2), 2.26 eV for the Se vacancy (+, spin 1/2), 2.32 eV for S on Ca (+, spin 1/2), 2.47 eV for the S vacancy (+, spin 1/2), 7.28 eV for Ca on Se (2+) and 7.68 eV for Ca on S (2+). Se on Ca (2+) has 3 Se at 2.55 to 2.58 Å and 3 S at 2.78 to 2.82 Å, where Ca had 3 S at 2.86 Å and 3 Se at 2.93 Å.", "n-type limit: −1.27 eV, counted from the conduction-band bottom into the gap, and so inside the band. Only with the Fermi level there would the Ca vacancy (2−) cost nothing. This is with chemical potentials, counted from the elements at 0 K, of 0.00 eV for Ca, −4.65 eV for Se and −4.92 eV for S, in equilibrium with elemental Ca, solid CaS from the Materials Project and solid CaSe from the Materials Project.", "In that growth, with the Fermi level at the conduction-band bottom, the formation energies, in the order in which the acceptors would pin it, are 2.53 eV for the Ca vacancy (2−), 9.79 eV for Se on Ca (4−), 9.87 eV for S on Ca (4−), 9.10 eV for Se on Ca (3−, spin 1/2), 9.29 eV for S on Ca (3−, spin 1/2), 6.46 eV for interstitial S (2−), 7.40 eV for interstitial Se (2−), 8.30 eV for Se on Ca (2−), 8.38 eV for S on Ca (2−), 6.95 eV for interstitial S (−, spin 1/2), 7.56 eV for interstitial Se (−, spin 1/2), 9.95 eV for Se on Ca (−, spin 1/2) and 10.22 eV for S on Ca (−, spin 1/2). Where a defect costs more at a greater charge, by these energies it never takes that charge with the Fermi level in the gap. Around the Ca vacancy (2−), its 6 nearest S (at first 2.87 Å away) move about 0.1 Å outwards.", "HSE06 often falls short in a gap this wide. DD-RSH-CAM, a hybrid whose exact exchange follows the crystal's screening in r²SCAN, puts the band edges 3.8 eV apart, by our DFT code and without spin–orbit coupling. With its edges in place of HSE06's, the same defects would give a p-type limit of −0.03 eV and an n-type limit of −0.88 eV. In our tests on four oxides and nitrides, published n-type limits lay within about 0.2 eV of DD-RSH-CAM's, and three p-type ones between the two hybrids'.", "S on Ca (4+), S on Ca (3+), Se on Ca (4+) and Se on Ca (3+) are left out, since each doesn't hold that charge here, and takes electrons from the valence band or from distant atoms. The S vacancy (2−), the S vacancy (−), the Se vacancy (2−), the Se vacancy (−), Ca on S (2−), Ca on S (−), Ca on Se (2−) and Ca on Se (−) are left out, since each doesn't hold that charge here, and gives electrons to the conduction band or to distant atoms. Whether a defect holds a charge was tested only in PBEsol or r²SCAN, so a state that is left out might be held with the Fermi level between r²SCAN's band edge and HSE06's. Both limits lie beyond r²SCAN's own band edges, so such a state could pin the Fermi level sooner. Far inside a band, a charge state that wasn't calculated can form first. So may one that the defect doesn't hold at the band's edge. Such a limit can therefore be too hopeful, by up to about 1 eV."]}, "run_times": {"this_property": ["Our DFT code, r²SCAN single point (6 atoms, 72 k-points): 5 s on 4 vCPUs (Intel Xeon).", "Our DFT code, HSE06 single point (6 atoms, 72 k-points): 17 s on 16 vCPUs (AMD EPYC).", "Our DFT code, r²SCAN single point with band energies (6 atoms, 144 k-points, bands at 4 k-points): 5 s on 4 vCPUs (Intel Xeon).", "Our DFT code, r²SCAN DFPT Γ-point phonons, permittivity and Born charges with their ground state (6 atoms, 72 k-points, further k-points of its own for the field's response): 41 s on 4 vCPUs (Intel Xeon).", "pydefect, finite-size charge corrections, 104 runs: 2 to 4 s each on 4 vCPUs, summing to 3.8 min.", "Our DFT code, r²SCAN DFPT permittivity and Born charges with their ground state (6 atoms, 72 k-points, further k-points of its own for the field's response): 34 s on 4 vCPUs (AMD EPYC).", "Our DFT code, RPA@r²SCAN dielectric matrix at one q-point with its ground state (6 atoms, 4 k-points, 1,297 empty bands, 150 eV screening cutoff): 10 s on 16 vCPUs (AMD EPYC).", "Our DFT code, DD-RSH-CAM single point (6 atoms, 72 k-points): 19 s on 16 vCPUs (AMD EPYC).", "Its runs, timed or not, include those on the perfect crystal, and any on an element, but not those behind its hull of competing phases."]}}